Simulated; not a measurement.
{"formula": "Ti2ZnN", "space_group": "Cmcm", "property": "plasma frequency and Fermi velocity", "method": {"name": "r²SCAN", "program": "The DFT code and BoltzTraP2 26.3.1", "known_error": "In our tests on 28 metals, its plasma frequencies missed the measured ones by 13% in the median and were mostly too high, most of all in the magnets Fe and FeSn, at 1.7 and 2.6 times the measured."}, "notes": ["BoltzTraP2 interpolated the bands from 351 irreducible k-points. The sums over the Fermi surface are at 300 K, without spin–orbit coupling. The plasma frequency is Drude's, unscreened. All electrons are taken to have one mean free path λ, which isn't calculated. Correlations that make electrons heavier are left out."], "values": {"plasma_frequency_eV": 2.97, "rms_fermi_velocity_1e5_m_per_s": 2.87, "resistivity_times_mean_free_path_1e-16_ohm_m2": 17.4, "lowest_plasma_frequency_eV": 2.42, "highest_plasma_frequency_eV": 3.71, "resistivity_times_mean_free_path_along_best_axis_1e-16_ohm_m2": 10.9, "resistivity_times_mean_free_path_along_worst_axis_1e-16_ohm_m2": 30.7}, "structure": {"cell": {"a": 2.992, "b": 16.233, "c": 4.145}, "sites": [["Ti", "4c", 0, 0.1121, 0.25], ["Ti", "4c", 0, 0.2888, 0.25], ["Zn", "4c", 0, 0.4597, 0.25], ["N", "4c", 0, 0.6997, 0.25]], "relaxed_in": "r²SCAN", "starting_structure": "a calculated one from the Materials Project"}, "ground_state": {"method": "r²SCAN", "program": "dft", "energy_above_hull_meV_per_atom": 0, "magnetic_order": "none"}, "notes_on_the_results": {"notes": ["The plasma frequency is 3.71 eV along a, 2.61 along c and 2.42 along b, with a root mean square of 2.97.", "The resistivity times λ is 10.9 × 10⁻¹⁶ Ω m² along a, 20.9 along c and 30.7 along b, with a harmonic mean of 17.4."]}, "run_times": {"this_property": ["r²SCAN single point with band energies (8 atoms, 450 k-points, bands at 170 k-points): 18 s on 4 vCPUs (AMD EPYC).", "r²SCAN single point with band energies, 2 runs (8 atoms, 450 k-points): 7 s (bands at 351 k-points) and 9 s (bands at 320 k-points) on 16 vCPUs (AMD EPYC).", "BoltzTraP2, band interpolation and Boltzmann transport, 2 runs (8 atoms, 4 bands): 3 s (351 irreducible k-points) and 4 s (170 irreducible k-points) on 4 vCPUs (AMD EPYC).", "Together these used 5.9 vCPU-minutes."]}}